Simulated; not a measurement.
{"formula": "Zn3Al2S6", "space_group": "R3", "property": "relaxed structure and formation energy", "method": {"name": "r²SCAN", "program": "dft", "known_error": "On compounds other than oxides and halides in our tests, it missed measured formation enthalpies by 0.06 eV per atom and volumes by 1.6% on average. Its competing phases and elements may have used any of our builds. Put on one zero, their energies agreed within 0.13 meV per atom in nine of ten, but about one magnetic run in fifty ended in another state."}, "notes": ["A learned potential took the relaxation's first steps, and DFT finished it. No distortion of lower symmetry was looked for, except any that an order of spins or orbitals brings, so the crystal may be unstable against one.", "The hull is built from a list of measured and predicted phases of these elements, in the same method. Most of those were relaxed by a learned potential and then loosely by DFT, which in a few left the potential's cell as it was.", "A label such as Al1 counts that element's sites, in the structure's order.", "The formation energy is relative to hcp Zn, fcc Al and orthorhombic S₈.", "Our list of phases has no other structure of this formula, so none was compared.", "The relaxed crystal is itself among the listed phases, one from the Materials Project.", "The gap in r²SCAN is typically 20 to 30% too narrow, by our tests."], "structure": {"cell": {"a": 6.558, "c": 18.353}, "sites": [["Zn", "9b", 0.005, 0.3172, 0], ["Al", "3a", 0, 0, 0.1653], ["Al", "3a", 0, 0, 0.5019], ["S", "3a", 0, 0, 0.2898], ["S", "3a", 0, 0, 0.6268], ["S", "3a", 0, 0, 0.9505], ["S", "9b", 0.0148, 0.3352, 0.1276]], "relaxed_in": "r²SCAN", "before_relaxation": {"source": "a calculated one from the Materials Project", "space_group": "R3", "cell": {"a": 6.611, "c": 18.529}, "sites": [["Zn", "9b", 0.0045, 0.3194, 0], ["Al", "3a", 0, 0, 0.1635], ["Al", "3a", 0, 0, 0.5004], ["S", "3a", 0, 0, 0.288], ["S", "3a", 0, 0, 0.625], ["S", "3a", 0, 0, 0.9522], ["S", "9b", 0.0116, 0.3358, 0.1276]]}}, "values": {"formation_energy_eV_per_atom": -1.098, "energy_above_hull_meV_per_atom": 25, "cohesive_energy_eV_per_atom": 3.76, "band_gap_eV": 3.16, "gap_is_direct": true, "least_direct_gap_eV": 3.16, "density_g_per_cm3": 3.22, "volume_Å3_per_atom": 20.71, "magnetic_order": "none", "dimensions_of_bonding": 3, "is_polar": true, "nearest_neighbours_Å": {"Zn–S": 2.25, "Al–S": 2.26}, "neighbours": {"Zn": "4 S at 2.25 to 2.39 Å [ZnS₄ tetrahedron, angles 106 to 116°]", "Al1 and Al2": "4 S at 2.26 to 2.29 Å [AlS₄ tetrahedron]", "S1 and S2": "1 Al at 2.28 to 2.29 Å and 3 Zn at 2.36 to 2.39 Å", "S3": "3 Zn at 2.25 Å", "S4": "2 Al at 2.26 Å and 1 Zn at 2.34 Å"}, "shortest_distances_of_other_pairs_Å": {"Zn–Zn": 3.57, "Zn–Al": 3.67, "Al–Al": 3.79}, "lowest_mixture_of_other_formulas": [{"formula": "ZnAl2S4", "space_group": "Fd-3m", "share_of_atoms": 0.636, "formation_energy_eV_per_atom": -1.204, "structure_is_from": "the Materials Project"}, {"formula": "ZnS", "space_group": "F-43m", "share_of_atoms": 0.364, "formation_energy_eV_per_atom": -0.982, "structure_is_from": "the Materials Project"}], "energy_above_that_mixture_meV_per_atom": 25}, "notes_on_the_results": {"notes": ["Through its 4 S, Zn shares corners with 6 Zn (Zn–S–Zn 105 to 111°) and 4 Al. Through its 4 S, each Al shares corners with 6 Zn and 3 Al (Al–S–Al 114°).", "No moments survive from a start with parallel spins.", "The band gap is direct, at Γ. The valence bands are as high at a point near k = (0.13, −0.05, 0.01), to within 0.01 eV. Here k is in the reciprocal axes of the conventional cell."]}, "run_times": {"relaxation_and_ground_state": ["The learned potential PET-MAD, first guess at the structure, which DFT may not use (11 atoms): 26 s on 4 vCPUs (Intel Xeon).", "r²SCAN single point, 2 runs (11 atoms): 7 s (50 k-points, spin-polarised) and 7 s (196 k-points) on 4 vCPUs (AMD EPYC 9R45).", "r²SCAN relaxation (11 atoms, 50 k-points, 5 steps): 5 s on 16 vCPUs (AMD EPYC).", "r²SCAN single point with band energies, 4 runs (11 atoms, 50 k-points): from 8 s (bands at 19 k-points) to 14 s (bands at 63 k-points) on 4 vCPUs, summing to 43 s.", "Together these used 6.9 vCPU-minutes."]}}